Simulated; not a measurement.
{"formula": "C18H4F10O6", "space_group": "Aea2", "property": "electric field gradients and quadrupole couplings", "method": {"name": "r²SCAN+rVV10", "program": "dft", "known_error": "In our tests on 74 crystals, 83 quadrupole couplings of various elements lay typically 10% from the measured ones, and within 25% four times in five, though small ones can be far off."}, "notes": ["The gradients are for atoms at rest. Vzz is the tensor's principal value of largest size. A coupling is the size of eQVzz/h, for the isotope's tabulated quadrupole moment Q (Stone, IAEA, INDC(NDS)-0833, 2021). A site's number counts its element's sites in the structure's order.", "Our tests had no ²H. Where water or a CH₃, NH₃ or NH₄ group turns, a measured coupling is an average, and can be far smaller.", "The remaining notes are on the crystal's structure and ground state.", "In a crystal of molecules, the gap in r²SCAN+rVV10 was typically 35 to 45% narrower than by G₀W₀ in our tests."], "caution": "Some of these results are doubtful; see the notes after them.", "structure": {"cell": {"a": 16.019, "b": 9.753, "c": 10.861}, "sites": [["C", "8b", 0.0126, 0.0582, -0.0064], ["C", "8b", 0.0463, 0.195, 0], ["C", "8b", 0.0959, 0.2046, 0.2014], ["C", "8b", 0.1328, 0.0945, 0.5851], ["C", "8b", 0.1345, 0.0931, 0.4574], ["C", "8b", 0.1597, 0.2099, 0.6484], ["C", "8b", 0.1616, 0.2075, 0.3924], ["C", "8b", 0.1863, 0.3247, 0.5844], ["C", "8b", 0.1866, 0.3235, 0.4567], ["H", "8b", -0.0006, 0.2679, 0.0316], ["H", "8b", 0.0704, 0.2291, 0.912], ["O", "8b", 0.0271, 0.2085, 0.2452], ["O", "8b", 0.1172, 0.2002, 0.0838], ["O", "8b", 0.1686, 0.2058, 0.2666], ["F", "8b", 0.1046, 0.4864, 0.1474], ["F", "8b", 0.1091, 0.4819, 0.8972], ["F", "8b", 0.1596, 0.2101, 0.7705], ["F", "8b", 0.2103, 0.4351, 0.3959], ["F", "8b", 0.2107, 0.4357, 0.6455]], "relaxed_in": "r²SCAN+rVV10", "starting_structure": "a measured one from the Crystallography Open Database"}, "values": {"sites": {"C1": {"Vzz_1e21_V_per_m2": -2.09, "asymmetry": 0.96}, "C2": {"Vzz_1e21_V_per_m2": 5.01, "asymmetry": 0.48}, "C3": {"Vzz_1e21_V_per_m2": -2.13, "asymmetry": 0.76}, "C4": {"Vzz_1e21_V_per_m2": 4.26, "asymmetry": 0.35}, "C5": {"Vzz_1e21_V_per_m2": 4.04, "asymmetry": 0.5}, "C6": {"Vzz_1e21_V_per_m2": 4.08, "asymmetry": 0.49}, "C7": {"Vzz_1e21_V_per_m2": 3.23, "asymmetry": 0.34}, "C8": {"Vzz_1e21_V_per_m2": 4.12, "asymmetry": 0.41}, "C9": {"Vzz_1e21_V_per_m2": 4.0, "asymmetry": 0.56}, "H1": {"Vzz_1e21_V_per_m2": 2.71, "asymmetry": 0.09, "isotope": "2H", "quadrupole_coupling_size_MHz": 0.187, "highest_NQR_line_MHz": 0.145}, "H2": {"Vzz_1e21_V_per_m2": 2.74, "asymmetry": 0.07, "isotope": "2H", "quadrupole_coupling_size_MHz": 0.189, "highest_NQR_line_MHz": 0.145}, "O1": {"Vzz_1e21_V_per_m2": -13.1, "asymmetry": 0.27, "Vzz_axis": "at 90° to its shortest bond (to C)", "isotope": "17O", "quadrupole_coupling_size_MHz": 8.1, "highest_NQR_line_MHz": 2.4}, "O2": {"Vzz_1e21_V_per_m2": 16.2, "asymmetry": 0.58, "Vzz_axis": "at 33° to its shortest bond (to C)", "isotope": "17O", "quadrupole_coupling_size_MHz": 10.1, "highest_NQR_line_MHz": 2.85}, "O3": {"Vzz_1e21_V_per_m2": 17.7, "asymmetry": 0.64, "Vzz_axis": "at 34° to its shortest bond (to C)", "isotope": "17O", "quadrupole_coupling_size_MHz": 10.9, "highest_NQR_line_MHz": 3.07}, "F1": {"Vzz_1e21_V_per_m2": 29.3, "asymmetry": 0.12}, "F2": {"Vzz_1e21_V_per_m2": 29.0, "asymmetry": 0.12}, "F3": {"Vzz_1e21_V_per_m2": 29.2, "asymmetry": 0.13}, "F4": {"Vzz_1e21_V_per_m2": 29.1, "asymmetry": 0.14}, "F5": {"Vzz_1e21_V_per_m2": 29.3, "asymmetry": 0.13}}}, "ground_state": {"method": "r²SCAN+rVV10", "program": "dft", "energy_above_hull_meV_per_atom": 387, "magnetic_order": "none"}, "notes_on_the_results": {"notes": ["By Löwdin's projections, O1's p orbital along the axis of Vzz holds 1.78 electrons, and the two across it 1.49 each on average; O2's p orbital along the axis of Vzz holds 1.26 electrons, and the two across it 1.71 each on average; O3's p orbital along the axis of Vzz holds 1.25 electrons, and the two across it 1.72 each on average. These counts move charge from anions to cations, so they compare only between sites with like neighbours, and to about 0.03 electron. In our tests such counts followed large changes of a gradient, but not always those of about 10%.", "Where the asymmetry is near 1, Vzz's sign and axis say little."]}, "run_times": {"this_property": ["r²SCAN+rVV10 single point with electric field gradients (76 atoms, 48 k-points): 56 s on 16 vCPUs (Intel Xeon).", "r²SCAN+rVV10 single point (76 atoms, 48 k-points): 77 s on 16 vCPUs (Intel Xeon).", "Together these used 35 vCPU-minutes."]}}